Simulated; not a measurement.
{"formula": "Sc2RhZn3", "space_group": "R-3m", "property": "Bader charges", "method": {"name": "r²SCAN, with Bader's analysis of the density", "program": "our DFT code", "known_error": "In our tests on over 100 crystals, our DFT code's and VASP's mean charges of an element differed by 0.01 e in the median, and by about 0.3 e at most, in perchlorates, where our DFT code's match a calculation with all the electrons."}, "notes": ["A Bader charge is not an oxidation state: in a salt it's usually smaller, and in an alloy it also counts how the atoms share the space.", "Our own script averages the atoms' charges, and gives any maximum of the density on a bond between two like atoms of a non-metal or metalloid to those atoms.", "Electrons between the atoms, as in an electride, count as an atom's unless the density has a maximum there."], "structure": {"cell": {"a": 5.1, "c": 12.97}, "sites": [["Sc", "6c", 0, 0, 0.3747], ["Rh", "3a", 0, 0, 0], ["Zn", "9d", 0.5, 0, 0.5]], "relaxed_in": "r²SCAN", "starting_structure": "a calculated one from the Alexandria database"}, "values": {"mean_charges_e": {"Sc": 1.5, "Rh": -1.51, "Zn": -0.5}, "mean_basin_volumes_Å3": {"Sc": 11.9, "Rh": 23.2, "Zn": 16.8}}, "ground_state": {"method": "r²SCAN", "program": "our DFT code", "energy_above_hull_meV_per_atom": 44, "magnetic_order": "none"}, "run_times": {"this_property": ["Our DFT code, r²SCAN single point with Bader charges (6 atoms, 1,024 k-points): 10 s on 4 vCPUs (AMD EPYC)."]}}